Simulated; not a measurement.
{"formula": "C13H18N2O4", "space_group": "P-1", "property": "relaxed structure and formation energy", "method": {"name": "r²SCAN+rVV10", "program": "dft", "known_error": "On molecular and organic crystals with hydrogen in our tests, none with a Hubbard U, it put 14 formation energies 0.1 eV per atom below their measured enthalpies, and made volumes 5% too small, on average. Its competing phases and elements may have used any of our builds. Put on one zero, their energies agreed within 0.13 meV per atom in nine of ten, but about one magnetic run in fifty ended in another state."}, "notes": ["The hull is built from a list of measured and predicted phases of these elements, in the same method. Most of those were relaxed by a learned potential and then loosely by DFT, which in a few left the potential's cell as it was.", "The formation energy leaves out zero-point energy, which matters with so much hydrogen.", "The cohesive energy is relative to free atoms, and not to free molecules.", "An organic compound can lie far above the hull and still keep, since its bonds change only over high barriers.", "The groups are judged by their atoms' distances, and leave out bonds to metals.", "A label such as C1 counts that element's sites, in the structure's order.", "The formation energy is relative to graphite, H₂ molecules, O₂ molecules and N₂ molecules.", "Our list of phases has no other structure of this formula, so none was compared.", "In a crystal of molecules, the gap in r²SCAN+rVV10 was typically 35 to 45% narrower than by G₀W₀ in our tests."], "structure": {"cell": {"a": 7.308, "b": 8.785, "c": 9.967, "alpha": 101.87, "beta": 93.79, "gamma": 92.29}, "sites": [["C", "2i", -0.0089, 0.1432, 0.3975], ["C", "2i", 0.0442, 0.3013, 0.3708], ["C", "2i", 0.0536, 0.947, 0.2048], ["C", "2i", 0.1161, 0.7365, 0.0052], ["C", "2i", 0.1942, 0.8356, 0.1435], ["C", "2i", 0.2058, 0.583, 0.9915], ["C", "2i", 0.2406, 0.7152, 0.2371], ["C", "2i", 0.2899, 0.5792, 0.1261], ["C", "2i", 0.3675, 0.9291, 0.1176], ["C", "2i", 0.3876, 0.7759, 0.3554], ["C", "2i", 0.4454, 0.6493, 0.431], ["C", "2i", 0.446, 0.1427, 0.6898], ["C", "2i", 0.4982, 0.9911, 0.2435], ["H", "2i", -0.0108, 0.6161, 0.2311], ["H", "2i", 0.0354, 0.301, 0.2612], ["H", "2i", 0.0327, 0.285, 0.997], ["H", "2i", 0.0108, 0.1422, 0.5063], ["H", "2i", 0.0483, 0.6135, 0.58], ["H", "2i", 0.1505, 0.8939, 0.6396], ["H", "2i", 0.1434, 0.7921, 0.9197], ["H", "2i", 0.1839, 0.3386, 0.4136], ["H", "2i", 0.3223, 0.0215, 0.0665], ["H", "2i", 0.3183, 0.8631, 0.4263], ["H", "2i", 0.3282, 0.575, 0.4453], ["H", "2i", 0.3498, 0.1013, 0.5992], ["H", "2i", 0.3735, 0.2268, 0.7619], ["H", "2i", 0.3817, 0.9524, 0.7889], ["H", "2i", 0.4417, 0.8505, 0.0425], ["H", "2i", 0.4336, 0.0785, 0.317], ["H", "2i", 0.4534, 0.4231, 0.6236], ["H", "2i", 0.49, 0.2977, 0.4673], ["O", "2i", 0.0825, 0.673, 0.2999], ["O", "2i", 0.0908, 0.035, 0.8554], ["O", "2i", 0.1105, 0.027, 0.3306], ["O", "2i", 0.2023, 0.4794, 0.8874], ["N", "2i", 0.3603, 0.4515, 0.147], ["N", "2i", 0.419, 0.3371, 0.1565]], "relaxed_in": "r²SCAN+rVV10", "before_relaxation": {"source": "a measured one from the Crystallography Open Database", "space_group": "P-1", "cell": {"a": 7.536, "b": 8.932, "c": 10.417, "alpha": 103.15, "beta": 95.41, "gamma": 90.8}, "sites": [["C", "2i", 0.0011, 0.1479, 0.4019], ["C", "2i", 0.031, 0.3001, 0.3744], ["C", "2i", 0.0534, 0.9521, 0.2121], ["C", "2i", 0.1046, 0.7444, 0.0139], ["C", "2i", 0.1879, 0.8415, 0.148], ["C", "2i", 0.1957, 0.5933, 0.995], ["C", "2i", 0.2398, 0.7206, 0.2335], ["C", "2i", 0.2823, 0.5879, 0.1224], ["C", "2i", 0.3537, 0.9308, 0.1222], ["C", "2i", 0.3871, 0.7776, 0.347], ["C", "2i", 0.4467, 0.6522, 0.4183], ["C", "2i", 0.4547, 0.1459, 0.6977], ["C", "2i", 0.4895, 0.987, 0.2411], ["H", "2i", 0.009, 0.63, 0.239], ["H", "2i", 0.0105, 0.2926, 0.2808], ["H", "2i", 0.0228, 0.2711, 0.9849], ["H", "2i", 0.0243, 0.1552, 0.4963], ["H", "2i", 0.0497, 0.6288, 0.5805], ["H", "2i", 0.1226, 0.8858, 0.6247], ["H", "2i", 0.1248, 0.7947, 0.943], ["H", "2i", 0.1516, 0.336, 0.405], ["H", "2i", 0.3134, 0.019, 0.0892], ["H", "2i", 0.3354, 0.8574, 0.4123], ["H", "2i", 0.3438, 0.597, 0.4339], ["H", "2i", 0.3675, 0.1085, 0.6221], ["H", "2i", 0.3986, 0.2217, 0.762], ["H", "2i", 0.4068, 0.9677, 0.7862], ["H", "2i", 0.4126, 0.8647, 0.0529], ["H", "2i", 0.4384, 0.0655, 0.3062], ["H", "2i", 0.4797, 0.4176, 0.6357], ["H", "2i", 0.4866, 0.3015, 0.4987], ["O", "2i", 0.089, 0.6812, 0.2947], ["O", "2i", 0.0914, 0.0331, 0.8401], ["O", "2i", 0.1163, 0.0357, 0.3312], ["O", "2i", 0.1913, 0.4932, 0.8924], ["N", "2i", 0.3539, 0.4584, 0.1368], ["N", "2i", 0.4132, 0.3449, 0.14]]}}, "values": {"formation_energy_eV_per_atom": -0.254, "energy_above_hull_meV_per_atom": 209, "cohesive_energy_eV_per_atom": 4.67, "band_gap_eV": 3.12, "gap_is_direct": false, "least_direct_gap_eV": 3.16, "density_g_per_cm3": 1.42, "volume_Å3_per_atom": 8.43, "magnetic_order": "none", "covalent_groups_of_non_metals_per_formula_unit": {"C13H18N2O4": 1}, "dimensions_of_bonding": 0, "is_polar": false, "nearest_neighbours_Å": {"H–O": 0.98, "C–H": 1.09, "N–N": 1.13, "C–O": 1.21, "C–N": 1.3, "C–C": 1.45}, "neighbours": {"C1": "2 H at 1.09 Å (110° apart), 1 O at 1.45 Å and 1 C at 1.51 Å (O–C–C 111°)", "C2 and C11": "3 H at 1.09 Å and 1 C at 1.51 to 1.52 Å", "C3": "2 O at 1.21 and 1.34 Å (124° apart) and 1 C at 1.52 Å", "C4, C9, C12 and C13": "2 H at 1.09 to 1.10 Å (106 to 108° apart) and 2 C at 1.51 to 1.55 Å (C–C–C 106 to 115°)", "C5": "4 C at 1.52 to 1.58 Å", "C6": "1 O at 1.23 Å and 2 C at 1.45 and 1.51 Å", "C7": "1 O at 1.42 Å and 3 C (1 at 1.52, 1 at 1.54 and 1 at 1.58 Å)", "C8": "1 N at 1.30 Å and 2 C at 1.45 and 1.52 Å", "C10": "1 H at 1.09 Å and 3 C (1 at 1.52, 1 at 1.53 and 1 at 1.54 Å)", "H1": "1 O at 0.98 Å, facing 1 O at 1.83 Å (O–H···O 174°)", "H2, H3, H4, H5, H6, H7, H8, H9, H10, H11, H12, H13, H14, H15, H16, H17 and H18": "1 C at 1.09 to 1.10 Å", "O1": "1 H at 0.98 Å and 1 C at 1.42 Å", "O2 and O4": "1 C at 1.21 to 1.23 Å", "O3": "2 C at 1.34 and 1.45 Å (117° apart)", "N1": "1 N at 1.13 Å and 1 C at 1.30 Å (N–N–C 176°)", "N2": "1 N at 1.13 Å"}, "lowest_mixture_of_other_formulas": [{"formula": "NH3·H2O", "space_group": "Pbca", "share_of_atoms": 0.378, "formation_energy_eV_per_atom": -0.675}, {"formula": "C", "share_of_atoms": 0.324}, {"formula": "H2O", "space_group": "R-3", "share_of_atoms": 0.162, "formation_energy_eV_per_atom": -1.067, "structure_is_from": "the Materials Project"}, {"formula": "CH4", "space_group": "I-43m", "share_of_atoms": 0.135, "formation_energy_eV_per_atom": -0.258, "structure_is_from": "the Materials Project"}], "energy_above_that_mixture_meV_per_atom": 209}, "measured": ["Measured at 305 K: a = 7.536 Å, b = 8.932 Å, c = 10.417 Å, α = 103.15°, β = 95.41° and γ = 90.80° (Li et al., Organic letters, 2017; COD 1547055). The relaxed volume is 8.2% smaller. In the measured cell, the relaxed fractional coordinates put every atom but H within 0.21 Å of its measured place, and every H within 0.33 Å. A measured place of H is often rough, above all where it was found with X-rays, which hardly see H and put it too near the atom that it is bonded to."], "notes_on_the_results": {"notes": ["DFT reaches this structure both by itself and after a learned potential has taken the relaxation's first steps. No distortion of lower symmetry was looked for, except any that an order of spins or orbitals brings, so the crystal may be unstable against one.", "Its volume ends 8% smaller than in the measured structure from which it began. The calculation leaves out thermal and zero-point expansion.", "The strongest bonds, judged by their lengths, form separate C₁₃H₁₈O₄N₂ groups, and the shortest contact between those is H–O at 1.83 Å. Between atoms other than H it is O–O at 2.80 Å.", "No moments survive from a start with parallel spins.", "The band gap is indirect, from the zone-boundary point k = (0.5, −0.5, 0) to the zone-boundary point k = (0, 0, 0.5). The least direct gap lies at a point near k = (−0.19, 0.01, 0.51). Here k is in the reciprocal axes of the conventional cell."]}, "run_times": {"relaxation_and_ground_state": ["The learned potential PET-MAD, first guess at the structure, which DFT may not use (74 atoms): 50 s on 4 vCPUs (AMD EPYC).", "r²SCAN+rVV10 single point, 2 runs (74 atoms, 18 k-points, spin-polarised): 22 to 23 s each on 16 vCPUs (Intel Xeon).", "r²SCAN+rVV10 relaxation, 4 runs (74 atoms): from 16 s (75 k-points, 2 steps) to 70 s (18 k-points, 15 steps) on 16 vCPUs, summing to 2.6 min.", "r²SCAN+rVV10 single point with band energies, 2 runs (74 atoms, 18 k-points): 18 s (bands at 96 k-points) and 51 s (bands at 60 k-points) on 16 vCPUs.", "Together these used 75 vCPU-minutes."]}}